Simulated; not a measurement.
{"formula": "Sr3SF3", "space_group": "R-3", "property": "elastic stiffness", "method": {"name": "r²SCAN, from the stresses under strains of about 1% with the atoms relaxed, at 0 K", "program": "dft", "known_error": "In our tests of r²SCAN on semiconductors and insulators without moments, the bulk modulus was typically 6% from the measured one (167 crystals), and the shear modulus 4%, mostly too high (57)."}, "notes": ["The constants are the independent ones, in Voigt's notation, with x along a and y in the plane of a and b.", "The first three moduli are a polycrystal's, as Hill's means of Reuss's and Voigt's bounds, and they give the sound speeds and the Debye temperature. The hydrostatic bulk modulus is a single crystal's, in the limit of zero pressure. The minimum conductivity is Cahill's estimate of what vibrations alone would carry in the same solid fully disordered, at high temperature, and isn't the crystal's.", "An elastically stable crystal can still have unstable vibrations.", "The remaining notes are on the crystal's structure and ground state.", "The gap in r²SCAN is typically 20 to 30% too narrow, by our tests."], "structure": {"cell": {"a": 7.192, "c": 20.649}, "sites": [["Sr", "18f", -0.0002, 0.3307, 0.4142], ["S", "6c", 0, 0, 0.1666], ["F", "18f", -0.0006, 0.3344, 0.6268]], "relaxed_in": "r²SCAN", "starting_structure": "a calculated one from the Alexandria database"}, "values": {"bulk_modulus_GPa": 51.7, "shear_modulus_GPa": 30.0, "young_modulus_GPa": 75.5, "poisson_ratio": 0.26, "elastically_stable": true, "elastic_constants_GPa": {"C11": 87.4, "C12": 32.3, "C13": 33.0, "C33": 94.5, "C44": 33.1, "C14": 0.1, "C15": -1.2}, "density_g_per_cm3": 3.79, "hydrostatic_bulk_modulus_GPa": 51.6, "bulk_modulus_bounds_GPa": [51.6, 51.8], "shear_modulus_bounds_GPa": [29.9, 30.2], "universal_anisotropy_index": 0.04, "bulk_over_shear_modulus": 1.72, "young_moduli_along_x_y_z_GPa": [70.1, 70.1, 76.3], "linear_compressibilities_along_x_y_z_per_TPa": [6.73, 6.73, 5.88], "longitudinal_sound_speed_km_per_s": 4.92, "transverse_sound_speed_km_per_s": 2.81, "mean_sound_speed_km_per_s": 3.13, "debye_temperature_K": 332, "minimum_lattice_thermal_conductivity_W_per_m_K": 0.75}, "ground_state": {"method": "r²SCAN", "program": "dft", "energy_above_hull_meV_per_atom": 60, "magnetic_order": "none"}, "run_times": {"this_property": ["r²SCAN relaxation in a fixed cell for the elastic constants, 4 runs (14 atoms, 4×4×4 k-mesh): from 12 s (3 steps) to 27 s (4 steps) on 16 vCPUs (AMD EPYC), summing to 66 s."]}}